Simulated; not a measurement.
{"formula": "Ca2GaTaO6", "space_group": "C2/m", "property": "lattice thermal conductivity", "of": {"temperature_K": 300}, "method": {"name": "harmonic phonons by finite displacements in r²SCAN", "program": "Our DFT code for the forces and phonopy 4.13 for the interpolation, with our own scripts for the force constants and sums", "known_error": "In our tests of r²SCAN, 11 of 136 crystals with a measured structure had an imaginary mode, and in 7 crystals whose lowest mode was at 20i to 73i cm⁻¹, VASP's lay within 9 cm⁻¹ of it."}, "notes": ["Wavevectors q are in the reciprocal axes of the conventional cell.", "The values leave out spin–orbit coupling.", "The remaining notes are on the crystal's structure and ground state.", "In a wide-gap oxide of Ti, V, Nb, Ta, Mo or W, the gap in r²SCAN is typically 0 to 15% below the measured edge of absorption, by our tests."], "caution": "Some of these results are doubtful; see the notes after them.", "values": {"conductivity_W_per_m_K": null}, "structure": {"cell": {"a": 9.424, "b": 5.478, "c": 5.473, "beta": 125.26}, "sites": [["Ca", "4i", 0.251, 0, 0.7656], ["Ga", "2a", 0, 0, 0], ["Ta", "2d", 0, 0.5, 0.5], ["O", "4i", 0.2507, 0, 0.341], ["O", "8j", 0.049, 0.2492, 0.7993]], "relaxed_in": "r²SCAN", "starting_structure": "a calculated one, made by putting other elements into a structure from the Materials Project or the Crystallography Open Database and relaxing it with the learned potential PET-OMat"}, "ground_state": {"method": "r²SCAN", "program": "our DFT code", "energy_above_hull_meV_per_atom": 15, "magnetic_order": "none"}, "notes_on_the_results": {"notes": ["No conductivity was calculated, since the Boltzmann equation needs every phonon to be real.", "There are imaginary modes at 1 of the 6 wavevectors that were calculated. The lowest calculated mode is 118i cm⁻¹ at the zone-boundary point q = (1, 0, 0). It has 64% of its kinetic energy on O and 36% on Ca. O moves furthest. So the crystal would distort at 0 K, unless zero-point motion prevents it. Heat can make such a structure stable, which harmonic phonons can't show.", "The remaining notes are on the crystal's structure and ground state.", "The crystal lies 15 meV per atom above another structure of this formula, one from our own calculations in space group P2_1/c."]}, "run_times": {"this_property": ["Our DFT code, r²SCAN single point, 85 runs: from 7 s (10 atoms, 128 k-points) to 63 s (20 atoms, 64 k-points) on 4 vCPUs, summing to 34 min.", "Our DFT code, r²SCAN DFPT permittivity and Born charges with their ground state (10 atoms, 72 k-points, further k-points of its own for the field's response): 5 s on 16 vCPUs (AMD EPYC).", "phonopy, phonon spectrum and thermal properties from given force constants (10 atoms): 6 s on 4 vCPUs (AMD EPYC).", "phonopy, phonon density of states from given force constants (10 atoms): 3 s on 4 vCPUs (Intel Xeon).", "Together these used 2.3 vCPU-hours."]}}